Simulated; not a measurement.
{"formula": "Fe6CN", "space_group": "R-3", "property": "relaxed structure and formation energy", "method": {"name": "r²SCAN", "program": "dft", "known_error": "On magnetic metals in our tests, it missed measured formation enthalpies by 0.08 eV per atom and volumes by 2% on average. Its competing phases and elements may have used any of our builds. Put on one zero, their energies agreed within 0.13 meV per atom in nine of ten, but about one magnetic run in fifty ended in another state."}, "notes": ["A learned potential took the relaxation's first steps, and DFT finished it. No distortion of lower symmetry was looked for, except any that an order of spins or orbitals brings, so the crystal may be unstable against one.", "The hull is built from a list of measured and predicted phases of these elements, in the same method. Most of those were relaxed by a learned potential and then loosely by DFT, which in a few left the potential's cell as it was.", "In our tests the cohesive energies of 22 transition metals missed by 0.4 eV per atom on average, and a compound carries its elements' errors in proportion.", "The states at the Fermi level are averaged over about 0.1 eV.", "Our list of phases has no other structure of this formula, so none was compared.", "r²SCAN can give a metal moments that are too large, or that the real one lacks, and can choose the wrong order."], "structure": {"cell": {"a": 4.645, "c": 13.112}, "sites": [["Fe", "18f", 0.0012, 0.3184, 0.7503], ["C", "3a", 0, 0, 0], ["N", "3b", 0, 0, 0.5]], "relaxed_in": "r²SCAN", "before_relaxation": {"source": "a calculated one from the Alexandria database", "space_group": "R-3", "cell": {"a": 4.65, "c": 12.972}, "sites": [["Fe", "18f", 0.0002, 0.3251, 0.7504], ["C", "3a", 0, 0, 0], ["N", "3b", 0, 0, 0.5]]}}, "values": {"formation_energy_eV_per_atom": 0.09, "energy_above_hull_meV_per_atom": 150, "cohesive_energy_eV_per_atom": 4.96, "band_gap_eV": 0.0, "states_at_fermi_level_per_eV_per_atom": 0.68, "unenhanced_sommerfeld_coefficient_mJ_per_K2_per_mol_of_atoms": 1.6, "density_g_per_cm3": 7.34, "volume_Å3_per_atom": 10.21, "magnetic_order": "ferromagnetic", "kind_of_order_is_decided_in_this_method": true, "net_moment_μB_per_formula_unit": 14.37, "dimensions_of_bonding": 3, "is_polar": false, "nearest_neighbours_Å": {"Fe–C": 1.93, "Fe–N": 1.93}, "neighbours": {"Fe": "1 C at 1.93 Å, 1 N at 1.93 Å (C–Fe–N 128°) and 12 Fe at 2.56 to 2.75 Å", "C": "6 Fe at 1.93 Å [CFe₆ octahedron]", "N": "6 Fe at 1.93 Å [NFe₆ octahedron]"}, "lowest_mixture_of_other_formulas": [{"formula": "Fe8N", "space_group": "I4/mmm", "share_of_atoms": 0.804, "formation_energy_eV_per_atom": -0.06, "structure_is_from": "the Materials Project"}, {"formula": "C", "share_of_atoms": 0.125}, {"formula": "FeN", "space_group": "F-43m", "share_of_atoms": 0.071, "formation_energy_eV_per_atom": -0.15, "structure_is_from": "the Materials Project"}], "energy_above_that_mixture_meV_per_atom": 150}, "notes_on_the_results": {"notes": ["The formation energy is relative to ferromagnetic bcc Fe, graphite and N₂ molecules.", "The relaxed crystal is itself among the listed phases, one from Alexandria."]}, "run_times": {"relaxation_and_ground_state": ["The learned potential PET-OMat, first guess at the structure, which DFT may not use (8 atoms): 11 s on 4 vCPUs (AMD EPYC).", "r²SCAN single point, 8 runs (8 atoms): from 7 s (432 k-points, light settings) to 23 s (432 k-points, spin-polarised, light settings) on 4 vCPUs, summing to 2.1 min.", "r²SCAN single point, 14 runs (spin-polarised): from 7 s (16 atoms, 256 k-points, light settings) to 30 s (8 atoms, 1,100 k-points) on 16 vCPUs (AMD EPYC), summing to 3.4 min.", "r²SCAN relaxation, 3 runs (spin-polarised): from 15 s (8 atoms, 448 k-points, 7 steps) to 30 s (8 atoms, 448 k-points, 8 steps) on 16 vCPUs (AMD EPYC), summing to 75 s.", "r²SCAN single point with band energies (8 atoms, 1,350 k-points, bands at 464 k-points, spin-polarised): 20 s on 16 vCPUs (AMD EPYC).", "Together these used 88 vCPU-minutes."]}}